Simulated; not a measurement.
{"formula": "BiCr3(BO3)4", "space_group": "R32", "property": "band gap and magnetic moments under pressure", "method": {"name": "r²SCAN+U (U = 1 eV on Cr), from cells of slightly less and more volume with the shape and atoms relaxed, at 0 K", "program": "dft", "known_error": "In our tests of r²SCAN on nine mostly stiff crystals without moments, the gap's dE/d ln V was on average 1.0 eV from the measured one and its dE/dP 7 meV per GPa, though a soft crystal's error per GPa can be many times that, and those tests say nothing of a magnet's slopes."}, "notes": ["The slopes leave out spin–orbit coupling, which can change them.", "The remaining notes are on the crystal's structure and ground state.", "In our tests on oxides, the gap in r²SCAN with a U missed measured ones by 0.5 eV on average, and was about as often too wide as too narrow.", "With spin–orbit coupling a gap in r²SCAN+U is usually too narrow, so it needn't be nearer the real one than the gap without.", "r²SCAN+U can choose the wrong magnetic order, or give one to a crystal that really has none."], "caution": "Some of these results are doubtful; see the notes after them.", "structure": {"cell": {"a": 9.535, "c": 7.522}, "sites": [["Bi", "3a", 0, 0, 0], ["Cr", "9d", 0.5562, 0, 0], ["B", "3b", 0, 0, 0.5], ["B", "9e", 0.4431, 0, 0.5], ["O", "9e", 0.5879, 0, 0.5], ["O", "9e", 0.8552, 0, 0.5], ["O", "18f", 0.03, 0.218, 0.185]], "relaxed_in": "r²SCAN+U (U = 1 eV on Cr)", "starting_structure": "a calculated one from the Alexandria database"}, "values": {"gap_slope_with_pressure_meV_per_GPa": 14.3, "gap_slope_with_log_volume_eV": -2.57, "least_direct_gap_slope_with_log_volume_eV": null, "log_moment_slope_with_log_volume": 0.15, "hydrostatic_bulk_modulus_GPa": 179}, "ground_state": {"method": "r²SCAN+U", "program": "dft", "energy_above_hull_meV_per_atom": 7, "band_gap_eV": 2.99, "band_gap_with_spin_orbit_eV": 2.63, "magnetic_order": "ferromagnetic"}, "notes_on_the_results": {"notes": ["With 2% less and more volume (steps of 0.02 in ln V), and the shape and atoms relaxed, in the same magnetic order, the pressure changes by +3.73 and −3.44 GPa, which is a bulk modulus of 179 GPa. Each 1% of volume changes a by 0.20% and c by 0.60%.", "The r²SCAN+U gap changes by +51 meV when squeezed and by −52 meV when stretched, so dE/d ln V is −2.57 eV and dE/dP is 14.3 meV per GPa.", "The least direct gap changes by −10 meV when squeezed and by −37 meV when stretched. Those make no single slope. The squeezed side alone gives a dE/d ln V of 0.50 eV and the stretched side −1.85, and neither counts as a result.", "The integral of the spin density's size, which is 0.47 μB per atom, changes by −0.30% when squeezed and by +0.32% when stretched, so d ln m/d ln V is 0.15. The net moment doesn't change."]}, "run_times": {"this_property": ["r²SCAN+U relaxation in a fixed cell, 5 runs (20 atoms, 6×6×6 k-mesh, spin-polarised): from 22 s (2 steps) to 48 s (5 steps) on 16 vCPUs (AMD EPYC), summing to 2.9 min.", "r²SCAN+U single point with band energies, 3 runs (20 atoms, 6×6×6 k-mesh, bands at 32 k-points, spin-polarised): 20 to 22 s each on 16 vCPUs (AMD EPYC), summing to 64 s.", "Together these used 63 vCPU-minutes."]}}